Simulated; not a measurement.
{"formula": "La6FeBi2", "space_group": "Fm-3m", "property": "electric field gradients and quadrupole couplings", "method": {"name": "r²SCAN+rVV10", "program": "dft", "known_error": "In our tests on 74 crystals, 83 quadrupole couplings of various elements lay typically 10% from the measured ones, and within 25% four times in five, though small ones can be far off."}, "notes": ["The gradients are for atoms at rest. Vzz is the tensor's principal value of largest size. A coupling is the size of eQVzz/h, for the isotope's tabulated quadrupole moment Q (Stone, IAEA, INDC(NDS)-0833, 2021).", "Spin–orbit coupling is left out, which can move the gradients at and beside Bi. In our tests it moved some heavy elements' by next to nothing, and Bi's in Bi₂Se₃ by over half.", "The remaining notes are on the crystal's structure and ground state.", "r²SCAN puts the magnetic metals Cr, Fe and Co too low in energy beside many of their compounds, so one that has been made can seem unstable, most of all where that element is among its competing phases."], "caution": "The crystal's structure or ground state is in some doubt; see the notes after the results.", "values": {"sites": {"La": {"Vzz_1e21_V_per_m2": 10.2, "asymmetry": 0.0, "Vzz_axis": "along ⟨100⟩ (towards a neighbouring Fe)", "isotope": "139La", "quadrupole_coupling_size_MHz": 50.8, "highest_NQR_line_MHz": 10.9}, "Fe": {"Vzz_1e21_V_per_m2": 0.0}, "Bi": {"Vzz_1e21_V_per_m2": 0.0}}}, "structure": {"cell": {"a": 10.33}, "sites": [["La", "24e", 0.2516, 0, 0], ["Fe", "4a", 0, 0, 0], ["Bi", "8c", 0.25, 0.25, 0.25]], "relaxed_in": "r²SCAN+rVV10", "starting_structure": "a calculated one from the Alexandria database"}, "ground_state": {"method": "r²SCAN+rVV10", "program": "dft", "energy_above_hull_meV_per_atom": 94, "magnetic_order": "none"}, "notes_on_the_results": {"notes": ["Among the atoms of La, Vzz lies along 3 different directions.", "The remaining notes are on the crystal's structure and ground state.", "Another structure of this formula, one built by analogy in space group Amm2, lies 10 meV per atom below the crystal."]}, "run_times": {"this_property": ["r²SCAN+rVV10 single point with electric field gradients (9 atoms, 11×11×11 k-mesh): 14 s on 16 vCPUs (AMD EPYC).", "r²SCAN+rVV10 single point with electric field gradients (9 atoms, 9×9×9 k-mesh): 25 s on 4 vCPUs (AMD EPYC).", "Together these used 5.4 vCPU-minutes."]}}